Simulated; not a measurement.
{"material": "amorphous InGaZnO₄", "defect": "interstitial O", "method": "These results are calculated by density functional theory, in the hybrid HSE06 unless a key names another functional. The film is modelled by 6 periodic cells, with no surface, which were chosen from 8 for a low energy and a wide gap. First the learned potential PET-MAD-S 1.6 quenched them from the melt at about 60 K/ps, with springs to keep hot anions from pairing. r²SCAN then aged each by keeping whichever of over 100 local disturbances lowered it, and r²SCAN+rVV10 relaxed it to zero stress. Plain r²SCAN then relaxed its atoms once more. Each site is a random hollow of a cell. The film only relaxes about the defect, and isn't melted or annealed with it. The search can move the defect by a bond or more, and to another place at each charge. Our plane-wave PAW DFT code relaxed each charge at fixed volume and spin, first in r²SCAN (500 eV) from distorted starts and from the neighbouring charges' structures, and then in HSE06 (450 eV) from the best of those, at the k-point (¼, ¼, ¼), with Γ too for the band edges. Spin–orbit coupling and zero-point motion are left out. Charged cells have Kumagai and Oba's correction, and vertical levels that of Gake et al., both in our own code, with the film's dielectric constants from perturbation theory in r²SCAN, at Γ in one to three of its cells.", "known_error": "In our tests, mostly on vacancies, H and main-group guests in oxides and nitrides, a site's thermodynamic level in HSE06 moved by 0.05 eV in VASP at the same structures (root mean square), by 0.2 in a cell four times as large, and by 0.2 with 60% more starts, which moved a mean of six sites by 0.1. Most hardly moved, and a few by 1 eV or more. Those starts moved HSE06's vertical levels by 0.4 eV, and formation energies in both HSE06 and r²SCAN by 0.2, apart from two sites in Si₃N₄. Where we compared them, HSE06's gaps of such cells lay from about 1.5 eV under measured ones (SiO₂ and AlN) to about 1 over (Nb₂O₅), so whether a level near an edge is in a real film's gap isn't settled.", "check_against_measurements": "In HSE06, eleven vertical levels in amorphous oxides were 0.9 eV from measured absorption, photoemission and detrapping energies (root mean square), which misses our bar of 0.6, though an absorption also has the attraction that these leave out. The error in a change was 1.2 eV, against 2.1 for predicting none. HSE06's thermodynamic levels in two silicate glasses failed against redox potentials in melts: under 80% of pairs were in order, and changes were worse than predicting none. A melt compensates each charge and these cells don't, and the errors follow the defect's charge, by about 1 eV for each unit.", "definitions": "A level is the Fermi level at which two relaxed charges are equal in energy, whatever barrier lies between them. A vertical level keeps the atoms of its first charge, and has no attraction between electron and hole. Each method's edges are its own highest filled and lowest empty levels of the same cell with nothing added. They can be tail states, and they and the film's own traps can lie on the miscoordinated atoms that a fast quench leaves. U is the level at which a charge gains an electron less that at which it loses one. It is given only at sites where every carrier is on or beside the defect, so its mean needn't be the difference of the mean levels. A carrier counts as spread if under about half of it lies in a sphere of 15 atoms' volume. So small a cell can't hold a shallow, hydrogen-like state. A state with no unpaired electron is spin-restricted. Each method has its own state of each charge, which is the lowest that it found, except that one with a spread carrier has to be 0.7 eV lower to count, and one with a carrier trapped elsewhere 0.5 eV. Charges that weren't tried can be lower, as the film itself can trap further carriers. A bond is any contact within 0.45 Å of the covalent radii's sum that no third atom bridges at over 80°. Formation energies have the Fermi level at the method's own valence edge, and exchange atoms with O₂ molecules. They leave out what the glass itself gained, where undoing the defect shows a gain. An atom's spin or share is that in its Voronoi cell.", "charges_tried": ["+1", "0", "−1", "−2"], "site": "5 of 6", "place_angstrom": [1.17, 1.14, 8.7], "the_host_cells_atoms_by_number_of_bonds_in_r2scan": {"Ga": {"4": 8, "5": 6, "6": 1}, "In": {"5": 9, "6": 6}, "O": {"3": 26, "4": 33, "5": 1}, "Zn": {"4": 9, "5": 6}}, "structure_before_relaxing_made_from_the_r2scan_host": {"lattice_angstrom": [[10.6, -0.059, 0.395], [-0.066, 11.175, 0.141], [0.393, 0.138, 10.858]], "positions_angstrom": {"Ga1": [1.38, 1.58, 4.5], "Ga2": [7.53, 7.0, 7.79], "Ga3": [9.62, 3.79, 11.62], "Ga4": [6.83, 8.03, 1.94], "Ga5": [9.24, 5.79, 5.77], "Ga6": [1.79, 3.6, 10.09], "Ga7": [7.7, 9.01, 9.91], "Ga8": [8.9, 9.95, 2.84], "Ga9": [10.63, 9.94, 10.48], "Ga10": [6.16, 10.02, 4.34], "Ga11": [10.18, 0.3, 7.82], "Ga12": [4.55, 5.73, 8.02], "Ga13": [0.6, 0.94, 1.08], "Ga14": [3.79, 7.86, 2.95], "Ga15": [2.96, 10.73, 3.1], "In16": [4.74, 8.88, 8.29], "In17": [4.04, 1.18, 6.01], "In18": [5.61, 6.95, 5.17], "In19": [6.97, 5.19, 2.85], "In20": [2.23, 6.42, 6.03], "In21": [8.05, 1.34, 9.71], "In22": [6.56, 4.03, 5.97], "In23": [4.73, 2.64, 8.94], "In24": [10.04, 5.07, 8.82], "In25": [2.7, 0.05, 8.93], "In26": [8.59, 1.82, 3.44], "In27": [10.65, 8.45, 7.77], "In28": [0.81, 7.82, 3.64], "In29": [9.82, 7.12, 0.9], "In30": [0.23, 4.5, 3.02], "O31": [0.6, 2.84, 11.37], "O32": [8.21, 6.08, 9.19], "O33": [2.21, 4.14, 2.46], "O34": [0.51, 6.43, 2.05], "O35": [2.48, 11.25, 4.87], "O36": [0.88, 3.6, 8.49], "O37": [1.32, 8.24, 10.39], "O38": [10.33, 5.34, 10.89], "O39": [8.12, 6.76, 2.06], "O40": [5.58, 7.15, 3.04], "O41": [2.74, 2.77, 5.14], "O42": [0.54, 1.57, 6.31], "O43": [2.83, 6.67, 3.99], "O44": [5.39, 4.55, 9.18], "O45": [3.86, 10.44, 7.25], "O46": [8.47, 1.33, 7.61], "O47": [1.84, 1.09, 2.49], "O48": [6.68, 8.7, 5.5], "O49": [3.15, 2.37, 10.46], "O50": [8.86, 3.96, 2.55], "O51": [7.97, 11.05, 4.67], "O52": [1.2, -0.35, -0.07], "O53": [6.78, 8.56, 8.34], "O54": [3.13, 1.77, 7.86], "O55": [9.65, 8.81, 4.06], "O56": [5.58, 0.54, 4.77], "O57": [8.51, 3.34, 10.25], "O58": [6.19, 5.92, 7.02], "O59": [2.16, 9.14, 2.52], "O60": [5.65, 2.38, 6.96], "O61": [4.06, 10.01, 10.06], "O62": [4.07, 7.58, 6.56], "O63": [4.29, 9.35, 4.07], "O64": [10.51, 2.56, 4.36], "O65": [3.48, 7.29, 1.2], "O66": [7.12, 10.67, 10.28], "O67": [7.86, 2.65, 5.19], "O68": [10.95, 5.73, 5.14], "O69": [5.98, 4.92, 0.96], "O70": [9.68, 0.44, 2.34], "O71": [9.35, 9.18, 1.2], "O72": [4.34, 11.2, 1.99], "O73": [1.4, 8.38, 5.66], "O74": [4.21, 7.08, 9.25], "O75": [0.95, 6.62, 7.83], "O76": [9.0, 7.33, 6.73], "O77": [7.11, 1.85, 1.99], "O78": [5.32, 4.84, 4.45], "O79": [6.61, 8.07, 11.09], "O80": [1.01, 10.21, 8.31], "O81": [9.51, 10.02, 7.08], "O82": [9.87, 11.61, 9.85], "O83": [7.02, 9.69, 2.68], "O84": [9.47, 8.56, 9.65], "O85": [2.6, 5.19, 10.42], "O86": [4.55, 2.83, 2.53], "O87": [6.02, 1.85, 10.33], "O88": [9.13, 4.42, 7.02], "O89": [7.72, 5.6, 4.8], "O90": [3.25, 4.88, 7.04], "Zn91": [2.38, 8.95, 0.52], "Zn92": [7.26, 0.97, 6.08], "Zn93": [7.14, 4.77, 10.0], "Zn94": [3.66, 4.05, 3.83], "Zn95": [3.07, 9.4, 5.75], "Zn96": [8.57, 9.28, 5.63], "Zn97": [1.99, 3.18, 6.99], "Zn98": [5.28, 6.62, 10.97], "Zn99": [5.12, -0.26, 0.12], "Zn100": [5.55, 1.21, 2.92], "Zn101": [2.28, 5.76, 1.36], "Zn102": [5.82, 2.95, 1.01], "Zn103": [2.97, 2.49, 1.53], "Zn104": [9.54, 2.65, 6.36], "Zn105": [2.14, 6.77, 9.43], "O106": [1.17, 1.14, 8.7]}}, "gap_in_hse06_ev": 2.5, "gap_in_r2scan_ev": 1.34, "levels": [{"charges": "+1/0", "above_valence_edge_in_hse06_ev": 0.96, "below_conduction_edge_in_hse06_ev": 1.54, "above_valence_edge_in_r2scan_ev": 0.11}, {"charges": "0/−1", "above_valence_edge_in_hse06_ev": 1.86, "below_conduction_edge_in_hse06_ev": 0.64, "above_valence_edge_in_r2scan_ev": 0.82}, {"charges": "−1/−2", "above_valence_edge_in_hse06_ev": 1.34, "below_conduction_edge_in_hse06_ev": 1.16, "above_valence_edge_in_r2scan_ev": 0.59}, {"charges": "0/−2", "above_valence_edge_in_hse06_ev": 1.6, "below_conduction_edge_in_hse06_ev": 0.9, "above_valence_edge_in_r2scan_ev": 0.71}], "vertical_levels": [{"from_charge": "+1", "to_charge": "0", "above_valence_edge_in_hse06_ev": 2.84, "below_conduction_edge_in_hse06_ev": -0.33, "notes_on_hse06": ["Here it lies within the conduction band."]}, {"from_charge": "−1", "to_charge": "−2", "above_valence_edge_in_hse06_ev": 3.39, "below_conduction_edge_in_hse06_ev": -0.89, "notes_on_hse06": ["Here it lies within the conduction band."]}, {"from_charge": "−2", "to_charge": "−1", "above_valence_edge_in_hse06_ev": 0.17, "below_conduction_edge_in_hse06_ev": 2.34}], "u_by_charge_in_hse06_ev": {"0": 0.9, "−1": -0.52}, "states_in_hse06": [{"charge": "+1", "unpaired_electrons": 1, "carriers": "on or beside the defect", "lowest_of_the_charges_tried_at_fermi_levels": "below 0.96 eV", "formation_energy_in_hse06_ev": 0.08, "formation_energy_in_r2scan_ev": 0.74, "correction_included_in_hse06_ev": 0.24, "bonds_of_the_added_O": "O at 1.31, Ga at 2.10 Å", "new_bonds_between_anions": ["O82–O106 at 1.31 Å"], "atoms_with_most_spin": [{"atom": "O106", "spin": 0.54}, {"atom": "O82", "spin": 0.37, "from_the_added_atom_angstrom": 1.3, "bonds": "O at 1.31, In at 2.23 Å"}], "other_minima": [{"uncorrected_energy_over_this_in_hse06_ev": 0.22, "unpaired_electrons": 1, "carriers": "some trapped elsewhere in the film"}], "unpaired_electrons_tried_in_either_method": [1, 3], "starts": {"HSE06": 2, "r²SCAN": 18}, "largest_force_ev_per_angstrom": 0.019, "relaxed_positions_of_atoms_that_moved_over_0.15_angstrom": {"Ga9": [10.79, 9.65, 10.53], "Ga11": [10.3, 0.33, 7.58], "In21": [7.89, 1.42, 9.61], "In25": [2.65, 0.17, 9.02], "In29": [9.81, 6.99, 1.03], "O46": [8.58, 1.21, 7.67], "O80": [0.9, 10.33, 8.39], "O81": [9.74, 10.05, 6.81], "O82": [9.84, 12.01, 10.48], "O84": [9.44, 8.75, 9.5], "O106": [0.14, 1.31, 9.02]}}, {"charge": "0", "unpaired_electrons": 0, "carriers": "on or beside the defect", "lowest_of_the_charges_tried_at_fermi_levels": "above 0.96 eV and below 1.60 eV", "formation_energy_in_hse06_ev": 1.04, "formation_energy_in_r2scan_ev": 0.85, "bonds_of_the_added_O": "O at 1.46, Ga at 1.94, In at 2.48 Å", "new_bonds_between_anions": ["O82–O106 at 1.46 Å"], "other_minima": [{"uncorrected_energy_over_this_in_hse06_ev": 0.43, "unpaired_electrons": 0}], "unpaired_electrons_tried_in_either_method": [0, 2], "starts": {"HSE06": 3, "r²SCAN": 34}, "largest_force_ev_per_angstrom": 0.017, "relaxed_positions_of_atoms_that_moved_over_0.15_angstrom": {"Ga9": [10.72, 9.74, 10.54], "Ga11": [10.37, 0.38, 7.72], "In25": [2.51, 0.31, 9.14], "O36": [0.96, 3.77, 8.41], "O42": [0.64, 1.67, 6.22], "O45": [3.97, 10.39, 7.08], "O46": [8.63, 1.31, 7.74], "O49": [3.06, 2.29, 10.35], "O51": [7.86, 11.11, 4.89], "O52": [1.19, -0.46, 0.09], "O56": [5.46, 0.58, 4.58], "O61": [3.96, 10.09, 9.97], "O62": [4.13, 7.45, 6.59], "O70": [9.66, 0.36, 2.51], "O81": [9.7, 10.1, 6.99], "O82": [9.9, 11.63, 10.43], "O86": [4.52, 2.82, 2.35], "Zn92": [7.31, 1.05, 6.26], "Zn100": [5.49, 1.17, 2.75], "O106": [0.24, 1.27, 9.01]}}, {"charge": "−1", "unpaired_electrons": 1, "carriers": "on or beside the defect", "formation_energy_in_hse06_ev": 2.9, "formation_energy_in_r2scan_ev": 1.67, "correction_included_in_hse06_ev": 0.06, "bonds_of_the_added_O": "Ga at 1.97, Zn at 2.02, Zn at 2.04, In at 2.11 Å", "O_atoms_that_moved_over_1.2_angstrom_and_may_have_moved_the_defect": 2, "atoms_with_most_spin": [{"atom": "O46", "spin": 0.89, "from_the_added_atom_angstrom": 3.0, "bonds": "Zn at 2.01, In at 2.27 Å"}], "unpaired_electrons_tried_in_either_method": [1], "starts": {"HSE06": 1, "r²SCAN": 30}, "largest_force_ev_per_angstrom": 0.04, "relaxed_positions_of_atoms_that_moved_over_0.15_angstrom": {"In16": [4.87, 9.06, 8.16], "O45": [3.61, 10.41, 7.19], "O46": [6.03, -0.17, 7.55], "O60": [5.49, 2.59, 6.93], "O67": [7.83, 2.53, 5.32], "O74": [4.23, 7.2, 9.16], "Zn92": [7.23, 0.81, 6.28], "O106": [-2.05, 1.44, 7.32]}}, {"charge": "−2", "unpaired_electrons": 0, "lowest_of_the_charges_tried_at_fermi_levels": "above 1.60 eV", "formation_energy_in_hse06_ev": 4.24, "formation_energy_in_r2scan_ev": 2.26, "correction_included_in_hse06_ev": 0.26, "bonds_of_the_added_O": "Ga at 1.93, Zn at 1.98, Zn at 2.03, In at 2.10 Å", "O_atoms_that_moved_over_1.2_angstrom_and_may_have_moved_the_defect": 2, "unpaired_electrons_tried_in_either_method": [0], "starts": {"HSE06": 2, "r²SCAN": 17}, "largest_force_ev_per_angstrom": 0.02, "relaxed_positions_of_atoms_that_moved_over_0.15_angstrom": {"Ga1": [1.42, 1.55, 4.75], "Ga6": [1.76, 3.81, 10.11], "Ga12": [4.55, 6.02, 7.86], "Ga13": [0.5, 0.99, 0.96], "Ga15": [2.74, 10.86, 2.85], "In16": [4.94, 9.3, 8.05], "In17": [4.56, 1.1, 6.4], "In23": [4.75, 3.0, 9.06], "O35": [2.13, 11.11, 4.57], "O41": [2.87, 2.65, 5.23], "O42": [0.63, 1.56, 6.48], "O43": [2.76, 6.76, 3.9], "O44": [5.32, 5.03, 9.36], "O45": [3.43, 10.39, 7.14], "O46": [6.03, -0.07, 7.37], "O47": [1.84, 1.2, 2.19], "O49": [3.2, 2.72, 10.46], "O54": [3.3, 1.79, 7.99], "O56": [5.36, 0.47, 4.62], "O60": [5.56, 2.87, 7.15], "O61": [4.05, 10.11, 9.95], "O62": [4.11, 7.45, 6.47], "O63": [4.32, 9.2, 4.14], "O66": [7.14, 10.66, 10.43], "O67": [7.86, 2.44, 5.36], "O69": [6.16, 4.8, 1.06], "O72": [4.3, 11.02, 1.92], "O74": [4.11, 7.42, 9.04], "O77": [7.13, 1.72, 2.08], "O85": [2.49, 5.43, 10.46], "O89": [7.87, 5.48, 4.78], "Zn92": [7.55, 0.55, 6.38], "Zn93": [7.2, 4.91, 10.11], "Zn94": [3.78, 3.84, 3.92], "Zn95": [2.89, 9.54, 5.52], "Zn97": [2.2, 3.19, 7.06], "Zn98": [5.14, 6.77, 10.65], "Zn99": [5.04, -0.17, -0.01], "Zn100": [5.46, 1.09, 2.83], "Zn102": [5.95, 2.89, 1.07], "Zn103": [2.95, 2.64, 1.51], "Zn105": [2.17, 6.96, 9.34], "O106": [-1.96, 1.5, 7.37]}}]}